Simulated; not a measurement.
{"formula": "SrCu4Ga6", "space_group": "P-6m2", "property": "Bader charges", "method": {"name": "r²SCAN, with Bader's analysis of the density", "program": "our DFT code", "known_error": "In our tests on over 100 crystals, our DFT code's and VASP's mean charges of an element differed by 0.01 e in the median, and by about 0.3 e at most, in perchlorates, where our DFT code's match a calculation with all the electrons."}, "notes": ["Sites are numbered by element in the order of the structure's list, and are given only where an element's atoms differ by 0.05 e or more.", "A Bader charge is not an oxidation state: in a salt it's usually smaller, and in an alloy it also counts how the atoms share the space.", "Our own script averages the atoms' charges, and gives any maximum of the density on a bond between two like atoms of a non-metal or metalloid to those atoms.", "Electrons between the atoms, as in an electride, count as an atom's unless the density has a maximum there."], "structure": {"cell": {"a": 7.098, "c": 4.08}, "sites": [["Sr", "1a", 0, 0, 0], ["Cu", "1c", "1/3", "2/3", 0], ["Cu", "3k", 0.7878, 0.2122, 0.5], ["Ga", "3j", 0.5362, 0.4638, 0], ["Ga", "3k", 0.2018, 0.7982, 0.5]], "relaxed_in": "r²SCAN", "starting_structure": "a calculated one from the Alexandria database"}, "values": {"mean_charges_e": {"Sr": 1.35, "Cu": -0.39, "Ga": 0.04}, "charges_of_unlike_sites_e": {"Cu1": -0.53, "Cu2": -0.35, "Ga1": 0.09, "Ga2": -0.02}, "mean_basin_volumes_Å3": {"Sr": 18.2, "Cu": 14.9, "Ga": 16.7}}, "ground_state": {"method": "r²SCAN", "program": "our DFT code", "energy_above_hull_meV_per_atom": 58, "magnetic_order": "none"}, "run_times": {"this_property": ["Our DFT code, r²SCAN single point with Bader charges (11 atoms, 588 k-points): 63 s on 4 vCPUs (AMD EPYC)."]}}